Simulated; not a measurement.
{"property": "capture of carriers at a defect's level", "host": "diamond", "formula": "C", "space_group": "Fd-3m", "defect": "B on a site of C next to Be on a site of C", "symbol": "B_C–Be_C", "level": "(-1/-2)", "series": ["Capture at the levels of B_C–Be_C in diamond", "Capture at the (-1/-2) level of B_C in diamond, alone and with a neighbouring defect", "Capture at the (-1/-2) level of Be_C in diamond, alone and with a neighbouring defect"], "method": "Every value is calculated by DFT, and not measured, in our plane-wave PAW DFT code. Each is under its method's name: the screened hybrid HSE06; DD-r²SCAN, which is r²SCAN with a share of 1/ε∞ = 0.173 of unscreened exact exchange; the middle-range hybrid HISS; or plain r²SCAN, whose gap is too narrow. The cell has 216 sites, on r²SCAN's lattice, with a shifted 2×2×2 k-mesh and smooth cutoffs centred on 390 eV (HSE06, DD-r²SCAN, HISS and r²SCAN). Each charge's start came from a search of many sites, shapes and spins in r²SCAN and HSE06, on an earlier build. HSE06 relaxed those starts. To find two states that a downhill path joins, one charge's structure is then given the other charge and relaxed. Each method relaxed both states at those spins, and followed each along the line through the minima, with closed shells kept unpolarised. Lower electronic states were searched for at both minima's structures, and not at the other points. The points take a looser SCF tolerance than the default, which moved a test's energy by under 0.2 meV. Where the carrier leaves its orbital on the defect, the difference of the two curves is extended as a straight line. Levels have Kumagai and Oba's correction (Phys. Rev. B 89, 195205), and count from that method's own band edges. Cross-sections follow Alkauskas, Yan and Van de Walle (Phys. Rev. B 90, 075202), on each method's anharmonic curves. All take HSE06's electron–phonon coupling with the bands within 26 meV of the edge, uncorrected for the cell's charge, and a point charge's Sommerfeld factor at HSE06's harmonic mean mass. That analysis is by our own code. There is no spin–orbit coupling, dispersion term, vibrational entropy or narrowing of the gap by vibrations.", "lab_check": {"result": "This kind missed most of the marks that were set before it was compared with measurements. Only its levels passed. The figures are HSE06's, mostly for Si, Ge and GaN, and no gate oxide or silicon nitride was checked.", "levels": "Passed in HSE06 and DD-r²SCAN, and missed in the other two. 55 of 57 were found, and missed by 0.13 eV on average (10% of the gap), and by up to 0.67. DD-r²SCAN's missed by 0.13, HISS's by 0.18 and r²SCAN's by 0.28. Differences within a host missed by 0.14 eV, which is 90% of their mean size, though those over 0.2 eV had the right sign in 93% of pairs. The only three in oxides (Ga₂O₃ and ZnO) were all about 0.4 eV too shallow (34 to 71% of their depth). HSE06's gaps of GaN and AlN are 8% too narrow, and the other hybrids' 5 to 16% too wide. Oxides' gaps may be further off.", "relaxation_energies": "Missed. 20 were too large by 0.17 eV on average (53% of the measured mean), as an offset and not a factor, and the other hybrids' were larger still. In GaN about 0.07 eV of that comes from how the measured ones are defined. Changes within a host were good to 28%, and those over 0.1 eV had the right sign in 96% of pairs. Ten phonon energies were 37% too low, largely as they leave out the ions beyond the cell.", "light": "Missed. All 16 energies were too low, by 0.45 eV on average (17%; DD-r²SCAN's missed by 12% and HISS's by 11%) and by up to 1.3 in ZnO, though changes over 0.2 eV within a host all had the right sign. Ten widths in GaN were within 11% on average, but their order was unreliable.", "cross_sections": "Missed badly. 30 of 44 got a value. The 16 that release under three times their relaxation energy were off by a median factor of 10, and by up to 10⁵. The other 14 were off by a median factor of about 6,000, and by up to 10¹⁰ or more, nearly all too low, as were all 7 at attractive centres.", "barriers": "Missed. The cross-sections' own had a value for only 11, which missed by 0.02 eV on average, or as much as their size. Of the 16 classical barriers on the curves, 8 were under 0.1 eV, and the rest were 0.12 to 2.3 eV. So a high barrier or a small cross-section here doesn't show that the real capture is slow."}, "known_error": "A random sample, of 69 levels of 25 defects, was repeated in HSE06 in a cell about twice as large, at one k-point. In gaps over 2 eV the levels moved by 0.3% of the gap on average, the relaxation energies by 1.5% of their mean and the barriers by 5% of theirs. In narrower gaps those were 1.3%, 7% and 27%, the last mostly in a few cases. Cross-sections typically moved under twofold, but at worst by over 10⁵ (in Ge). By the later, fuller set of those repeats, about one in nine distances between the minima, and one in seven Huang–Rhys factors, moved by 10% or more. Searching 26 crossings in all coordinates changed their barriers by about 20% of their mean, and lowered 5 by over 0.1 eV. In a small cell, VASP's HSE06 repeated 172 sums of the two relaxation energies to 0.3% of their mean in the wider gaps, and to 0.5% in the narrower. In one more it ended in another electronic state, and was 55% higher. A barrier that rests on an extended curve is rough. Searching 61 defects again, with three times the random moves, found a lower state at 7 of their 183 stable charges (4%).", "definitions": "Q is the mass-weighted distance along the straight line from the higher charge's minimum (x = 0) to the lower's (x = 1). A charge's relaxation energy is its energy at the other's structure above its own minimum. Its phonon energy is from the cell's curvature along Q about that minimum, and its Huang–Rhys factor counts the phonons in its relaxation. A barrier on the curves is the least classical energy at which the two states meet, with the carrier at its band's edge. Tunnelling or a crossing off the line can make a real activation energy far lower, and a repulsive centre's field adds to it. Marcus's is (released − λ)²/4λ, for the mean relaxation energy λ, where the two are within twofold. A capture is inverted if it releases more than the final charge's relaxation energy. Light's energies are vertical ones, between the level and that band's edge. They're given where they lie in the gap and both charges keep the carrier on the defect, and don't show that it glows. A width is at half height, for a Gaussian. It takes one vibration along the line for all those in the cell, and so is narrower than they would give wherever soft and stiff ones both take part. A cross-section is for direct capture by many phonons alone, into one final structure, and is the coefficient over √(3kT/m), with the density-of-states mass. It leaves out capture through excited or hydrogen-like states, other vibrations, Auger capture and light, so a real one can be far larger. The carrier is taken to be in its band, though many oxides trap holes by themselves. A host's atom between the sites, with an empty site beside it, has sometimes just swung aside by about 1 Å, with its bonds whole. A small v is a vacancy.", "notes_with_values_in_HSE06_unless_they_name_another_method": ["Some of these results are doubtful; see the notes after them."], "band_gap_eV": {"HSE06": 5.29, "DD-r²SCAN": 5.59, "HISS": 6.02, "r²SCAN": 4.36}, "level_above_valence_band_eV": {"HSE06": 3.45, "DD-r²SCAN": 3.46, "HISS": 3.79, "r²SCAN": 2.87}, "distance_between_the_minima_u½Å": {"HSE06": 0.66, "DD-r²SCAN": 0.67, "HISS": 0.69, "r²SCAN": 0.64}, "longest_move_of_an_atom_Å": {"HSE06": 0.18, "DD-r²SCAN": 0.19, "HISS": 0.19, "r²SCAN": 0.18}, "states": [{"charge": -1, "net_spin_μB": 0, "structure_in_HSE06": "One Be lies on a 4-fold site of C, with 3 C at 1.60 Å and 1 B at 2.04 Å. One B lies on a 4-fold site of C, with 3 C at 1.54 Å and 1 Be at 2.04 Å. Those two atoms are 2.04 Å apart.", "relaxation_energy_eV": {"HSE06": 0.53, "DD-r²SCAN": 0.55, "HISS": 0.61, "r²SCAN": 0.47}, "phonon_energy_meV": {"HSE06": 94, "DD-r²SCAN": 94, "HISS": 97, "r²SCAN": 92}, "Huang_Rhys_factor": {"HSE06": 5.6, "DD-r²SCAN": 5.8, "HISS": 6.4, "r²SCAN": 5.2}}, {"charge": -2, "net_spin_μB": 1, "structure_in_HSE06": "One Be lies on a 4-fold site of C, with 3 C at 1.63 Å and 1 B at 1.80 Å. One B lies on a 4-fold site of C, with 3 C at 1.55 Å and 1 Be at 1.80 Å. Those two atoms are 1.80 Å apart.", "relaxation_energy_eV": {"HSE06": 0.59, "DD-r²SCAN": 0.61, "HISS": 0.68, "r²SCAN": 0.54}, "phonon_energy_meV": {"HSE06": 117, "DD-r²SCAN": 118, "HISS": 122, "r²SCAN": 114}, "Huang_Rhys_factor": {"HSE06": 5.1, "DD-r²SCAN": 5.2, "HISS": 5.6, "r²SCAN": 4.7}}], "electron_capture": {"reaction": "B_C–Be_C(-1) + e⁻ → B_C–Be_C(-2)", "centre": "repulsive", "energy_released_eV": {"HSE06": 1.84, "DD-r²SCAN": 2.12, "HISS": 2.23, "r²SCAN": 1.49}, "barrier_rests_on_an_extended_curve_in": "HISS", "Marcus's_barrier_eV": {"HSE06": 0.74, "DD-r²SCAN": 1.03, "HISS": 0.96, "r²SCAN": 0.48}, "emitted_light_eV": {"HSE06": 1.25, "DD-r²SCAN": 1.51, "HISS": 1.54, "r²SCAN": 0.95}, "its_width_at_0_K_eV": {"HSE06": 0.56, "DD-r²SCAN": 0.58, "HISS": 0.61, "r²SCAN": 0.54}, "absorbed_light_that_frees_the_carrier_eV": {"HSE06": 2.37, "DD-r²SCAN": 2.67, "HISS": 2.84, "r²SCAN": 1.96}, "doubts_on_the_cross_section": "In HSE06 the capture releases over three times its relaxation energy, where one vibration gives far too little, and other routes usually take over.", "direct_multiphonon_cross_section_at_300_K_cm²": {"HSE06": 1.2e-23, "DD-r²SCAN": "under 1e-24", "HISS": "under 1e-24", "r²SCAN": 3.5e-22}, "in_HSE06": {"coupling_eV_per_u½Å": 0.014, "coupling_taken_at": "B_C–Be_C(-2)", "Sommerfeld_factor_at_300_K": 0.00065, "coefficient_at_300_K_cm³_per_s": 2e-16, "cross_section_cm²": {"150 K": "under 1e-24", "450 K": 5.8e-23}, "its_activation_energy_near_300_K_eV": 0.1}}, "hole_capture": {"reaction": "B_C–Be_C(-2) + h⁺ → B_C–Be_C(-1)", "centre": "attractive", "energy_released_eV": {"HSE06": 3.45, "DD-r²SCAN": 3.46, "HISS": 3.79, "r²SCAN": 2.87}, "barrier_rests_on_an_extended_curve_in": "HSE06, DD-r²SCAN and HISS", "barrier_on_the_curves_eV": {"HSE06": "over 2.5", "DD-r²SCAN": "over 2.5", "HISS": "over 2.5", "r²SCAN": "over 2.5"}, "Marcus's_barrier_eV": {"HSE06": "over 2.5", "DD-r²SCAN": "over 2.5", "HISS": "over 2.5", "r²SCAN": "over 2.5"}, "emitted_light_eV": {"HSE06": 2.93, "DD-r²SCAN": 2.92, "HISS": 3.18, "r²SCAN": 2.4}, "its_width_at_0_K_eV": {"HSE06": 0.54, "DD-r²SCAN": 0.55, "HISS": 0.59, "r²SCAN": 0.5}, "absorbed_light_that_frees_the_carrier_eV": {"HSE06": 4.04, "DD-r²SCAN": 4.07, "HISS": 4.47, "r²SCAN": 3.41}, "doubts_on_the_cross_section": "In HSE06 the capture releases over three times its relaxation energy, where one vibration gives far too little, and other routes usually take over. An attractive centre often captures much faster through its hydrogen-like states.", "direct_multiphonon_cross_section_at_300_K_cm²": {"HSE06": "under 1e-24", "DD-r²SCAN": "under 1e-24", "HISS": "under 1e-24", "r²SCAN": 4.3e-24}, "in_HSE06": {"coupling_eV_per_u½Å": 0.11, "coupling_taken_at": "B_C–Be_C(-1)", "Sommerfeld_factor_at_300_K": 32.0}}, "agreement_between_methods": {"the_level_lies": {"in the gap's upper half": "HSE06, DD-r²SCAN, HISS and r²SCAN"}, "the_lower_barrier_on_the_curves_is": {"the electron's": "HSE06, DD-r²SCAN, HISS and r²SCAN"}, "the_electron's_capture_is": {"inverted": "HSE06, DD-r²SCAN, HISS and r²SCAN"}, "the_hole's_capture_is": {"inverted": "HSE06, DD-r²SCAN, HISS and r²SCAN"}, "range_of_λ_among_the_hybrids_as_percent_of_its_mean": 15}, "atoms_in_HSE06": {"orbital_that_takes_the_carrier": "By Löwdin's projections at x = 0.5 and one k-point, which can make like atoms differ, it has 54% on B1 (mostly p) and 7% on Be1 (mostly p), and 3% on the half of the atoms that is furthest from the defect.", "bonds_and_near_distances_that_change_most_Å_from_-1_to_-2": ["Be1–B1 2.040 → 1.797", "C5–Be1 1.600 → 1.626", "C6–Be1 1.600 → 1.626", "C4–Be1 1.600 → 1.626", "C4–C8 1.544 → 1.517", "C7–C6 1.544 → 1.517"], "columns": "atom | place at x = 0, in Å from the defect's middle | move to x = 1, in Å | moments at x = 0 and 1, in μB", "nearest_atoms": ["Be1 | -0.59 -0.59 -0.59 | 0.11 0.11 0.11 | 0.00 0.14", "B1 | 0.59 0.59 0.59 | -0.03 -0.03 -0.03 | 0.00 0.36", "C1 | -0.48 1.37 1.37 | 0.02 0.01 0.01 | 0.00 0.04", "C2 | 1.37 1.37 -0.48 | 0.01 0.01 0.02 | 0.00 0.04", "C3 | 1.37 -0.48 1.37 | 0.01 0.02 0.01 | 0.00 0.04", "C7 | -2.21 -2.21 -0.40 | 0.00 0.00 0.00 | 0.00 0.01", "C8 | -2.21 -0.40 -2.21 | 0.00 0.00 0.00 | 0.00 0.01"]}, "curves_in_HSE06": {"columns": "x | Q in u½Å | the cell's energy in eV above its own minimum, of B_C–Be_C(-1) | of B_C–Be_C(-2). Brackets mark a point that the curve leaves out, as one charge's electrons are changing their state there or before it, and a dash one that wasn't obtained.", "points": ["-2.60 | -1.73 | 2.596 | (4.903)", "-1.87 | -1.24 | 1.388 | 3.466", "-1.18 | -0.79 | 0.580 | 2.252", "-0.54 | -0.36 | 0.127 | 1.258", "0.00 | 0.00 | 0.000 | 0.589", "0.25 | 0.17 | 0.030 | 0.348", "0.50 | 0.33 | 0.123 | 0.163", "0.75 | 0.50 | 0.285 | 0.043", "1.00 | 0.66 | 0.526 | 0.000", "1.46 | 0.97 | 1.203 | 0.166", "1.86 | 1.24 | 2.088 | 0.631", "2.24 | 1.49 | 3.256 | 1.433", "2.61 | 1.74 | (4.652) | 2.639"]}, "host_crystal": {"primitive_cell_Å": ["0.0000 1.7799 -1.7799", "-1.7799 -1.7799 0.0000", "0.0000 1.7799 1.7799"], "supercell_matrix": [[-3, 0, 3], [-3, 0, -3], [-3, -6, -3]], "nearest_image_Å": 10.7, "means_over_directions_in_r²SCAN": {"optical_permittivity": 5.78, "static_permittivity": 5.78}, "masses_of_one_band_and_valley_in_HSE06": {"electron": {"density_of_states": 0.48, "harmonic_mean": 0.37}, "hole": {"density_of_states": 0.61, "harmonic_mean": 0.33}}}, "notes_on_the_results": {"notes_with_values_in_HSE06_unless_they_name_another_method": ["In the search for starts this pair at -2 lay above its separated parts at every Fermi level, so there it isn't bound, and would last only while they can't move."]}, "run_times": ["HSE06 relaxation and search for lower electronic states in our DFT code, 3 runs (216 atoms): 25 to 28 s each on one H100.", "HSE06 in our DFT code: both charges' relaxations, the points of both curves, and the searches for lower electronic states (216 atoms): 170 s on one H100.", "HSE06 relaxation of the perfect supercell, and band edges in the primitive cell, in our DFT code (216 atoms): 9 s on one H200.", "HSE06 electron–phonon couplings with the band edges in our DFT code (216 atoms): 101 s on one H100.", "DD-r²SCAN in our DFT code: both charges' relaxations, the points of both curves, and the searches for lower electronic states (216 atoms): 190 s on one H100.", "DD-r²SCAN relaxation of the perfect supercell, and band edges in the primitive cell, in our DFT code (216 atoms): 15 s on one H200.", "HISS in our DFT code: both charges' relaxations, the points of both curves, and the searches for lower electronic states (216 atoms): 202 s on one H100.", "HISS relaxation of the perfect supercell, and band edges in the primitive cell, in our DFT code (216 atoms): 27 s on one H200.", "r²SCAN in our DFT code: both charges' relaxations, the points of both curves, and the searches for lower electronic states (216 atoms): 826 s on 32 vCPUs (Intel Xeon 6975P-C).", "r²SCAN relaxation of the perfect supercell, and band edges in the primitive cell, in our DFT code (216 atoms): 27 s on 32 vCPUs (Intel Xeon)."]}